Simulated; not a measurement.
{"formula": "Rb2TiSi6O15", "space_group": "Cc", "property": "relaxed structure and formation energy", "method": {"name": "r²SCAN", "program": "dft", "known_error": "On oxides and halides in our tests, it missed measured formation enthalpies by 0.07 eV per atom and volumes by 1% on average. Its competing phases and elements may have used any of our builds. Put on one zero, their energies agreed within 0.13 meV per atom in nine of ten, but about one magnetic run in fifty ended in another state."}, "notes": ["A learned potential took the relaxation's first steps, and DFT finished it. No distortion of lower symmetry was looked for, except any that an order of spins or orbitals brings, so the crystal may be unstable against one.", "The hull is built from a list of measured and predicted phases of these elements, in the same method. Most of those were relaxed by a learned potential and then loosely by DFT, which in a few left the potential's cell as it was.", "In our tests the cohesive energies of 22 transition metals missed by 0.4 eV per atom on average, and a compound carries its elements' errors in proportion.", "A label such as Rb1 counts that element's sites, in the structure's order.", "The formation energy is relative to bcc Rb, ω-Ti (lower in r²SCAN than its usual form), diamond Si and O₂ molecules.", "Our list of phases has no other structure of this formula, so none was compared.", "In a wide-gap oxide of Ti, V, Nb, Ta, Mo or W, the gap in r²SCAN is typically 0 to 15% below the measured edge of absorption, by our tests."], "structure": {"cell": {"a": 12.765, "b": 7.346, "c": 15.123, "beta": 105.09}, "sites": [["Rb", "4a", 0, 0.1237, 0], ["Rb", "4a", 0.0167, 0.3682, 0.3319], ["Ti", "4a", 0.283, 0.2601, 0.9274], ["Si", "4a", 0.0578, 0.1787, 0.7673], ["Si", "4a", 0.2222, 0.4315, 0.5615], ["Si", "4a", 0.2359, 0.0743, 0.2778], ["Si", "4a", 0.2871, 0.0278, 0.5906], ["Si", "4a", 0.3242, 0.4488, 0.2665], ["Si", "4a", 0.4962, 0.1022, 0.0775], ["O", "4a", 0.0443, 0.3012, 0.6762], ["O", "4a", 0.0971, 0.4997, 0.5501], ["O", "4a", 0.1057, 0.0214, 0.2498], ["O", "4a", 0.1343, 0.2765, 0.8545], ["O", "4a", 0.2164, 0.2096, 0.556], ["O", "4a", 0.2374, 0.1405, 0.027], ["O", "4a", 0.2364, 0.2968, 0.2808], ["O", "4a", 0.2694, 0.4937, 0.9811], ["O", "4a", 0.2897, 0.0074, 0.1972], ["O", "4a", 0.2975, 0.4886, 0.6608], ["O", "4a", 0.2981, 0.02, 0.8716], ["O", "4a", 0.3355, 0.3819, 0.8336], ["O", "4a", 0.4148, 0.0625, 0.5914], ["O", "4a", 0.4369, 0.2398, 0.9991], ["O", "4a", 0.441, 0.3445, 0.2892]], "relaxed_in": "r²SCAN", "before_relaxation": {"source": "a measured one from the Crystallography Open Database", "space_group": "Cc", "cell": {"a": 12.736, "b": 7.339, "c": 15.061, "beta": 105.29}, "sites": [["Rb", "4a", 0, 0.1247, 0], ["Rb", "4a", 0.0182, 0.3639, 0.3262], ["Ti", "4a", 0.2931, 0.2604, 0.9233], ["Si", "4a", 0.0579, 0.181, 0.7632], ["Si", "4a", 0.2214, 0.432, 0.5532], ["Si", "4a", 0.236, 0.077, 0.2725], ["Si", "4a", 0.2862, 0.027, 0.5854], ["Si", "4a", 0.3255, 0.451, 0.263], ["Si", "4a", 0.4971, 0.098, 0.0746], ["O", "4a", 0.0413, 0.301, 0.6724], ["O", "4a", 0.0961, 0.498, 0.5435], ["O", "4a", 0.1093, 0.017, 0.2485], ["O", "4a", 0.1363, 0.277, 0.8485], ["O", "4a", 0.2193, 0.211, 0.5525], ["O", "4a", 0.2323, 0.138, 0.0194], ["O", "4a", 0.2393, 0.298, 0.2825], ["O", "4a", 0.2683, 0.486, 0.9795], ["O", "4a", 0.2873, 0.014, 0.1907], ["O", "4a", 0.2923, 0.495, 0.6573], ["O", "4a", 0.2983, 0.016, 0.8647], ["O", "4a", 0.3303, 0.382, 0.8277], ["O", "4a", 0.4113, 0.058, 0.5825], ["O", "4a", 0.4403, 0.239, 0.9965], ["O", "4a", 0.4428, 0.35, 0.2875]]}}, "values": {"formation_energy_eV_per_atom": -2.993, "energy_above_hull_meV_per_atom": 0, "cohesive_energy_eV_per_atom": 6.19, "band_gap_eV": 4.16, "gap_is_direct": true, "least_direct_gap_eV": 4.16, "density_g_per_cm3": 3.04, "volume_Å3_per_atom": 14.26, "magnetic_order": "none", "dimensions_of_bonding": 3, "is_polar": true, "nearest_neighbours_Å": {"Si–O": 1.59, "Ti–O": 1.93, "Rb–O": 2.93}, "neighbours": {"Rb1": "10 O at 2.93 to 3.74 Å and 5 Si at 3.70 to 3.91 Å [5 more O at 4.03 to 4.11 Å]", "Rb2": "12 O at 2.96 to 3.64 Å and 1 Si at 3.55 Å [1 more O at 3.85 Å]", "Ti": "6 O at 1.93 to 1.99 Å [TiO₆ octahedron]", "Si1, Si2, Si3, Si4, Si5 and Si6": "4 O at 1.59 to 1.65 Å [SiO₄ tetrahedron, angles 104 to 114°]", "O1, O5 and O9": "2 Si at 1.62 to 1.63 Å (142 to 163° apart) and 1 Rb at 3.24 to 3.62 Å", "O2": "2 Si at 1.63 and 1.64 Å (130° apart) and 2 Rb at 3.05 and 3.33 Å", "O3 and O13": "2 Si at 1.64 to 1.65 Å (123 to 124° apart) and 2 Rb (1 at 3.03 to 3.17 and 1 at 3.57 to 3.74 Å)", "O4 and O14": "1 Si at 1.59 Å, 1 Ti at 1.93 to 1.99 Å (Si–O–Ti 132 to 138°) and 2 Rb at 2.93 to 3.32 Å", "O6 and O11": "1 Si at 1.59 Å, 1 Ti at 1.96 to 1.99 Å (Si–O–Ti 131 to 133°) and 1 Rb at 2.95 to 3.11 Å", "O7 and O15": "2 Si at 1.62 to 1.64 Å (133 to 148° apart) and 1 Rb at 3.09 to 3.14 Å", "O8 and O12": "1 Si at 1.59 Å, 1 Ti at 1.93 to 1.94 Å (Si–O–Ti 136 to 147°) and 2 Rb (1 at 2.96 to 3.04 and 1 at 3.34 to 3.57 Å)", "O10": "2 Si at 1.61 Å (157° apart)"}, "shortest_distances_of_other_pairs_Å": {"Si–Si": 2.89, "Ti–Si": 3.24, "Rb–Ti": 3.76}, "lowest_mixture_of_other_formulas": [{"formula": "Rb2TiSi3O9", "space_group": "P6_3/m", "share_of_atoms": 0.625, "formation_energy_eV_per_atom": -2.969, "structure_is_from": "the Materials Project"}, {"formula": "SiO2", "space_group": "P3_221", "share_of_atoms": 0.375, "formation_energy_eV_per_atom": -3.021, "structure_is_from": "the Materials Project"}], "energy_above_that_mixture_meV_per_atom": -4}, "measured": ["Measured at an unlisted temperature: a = 12.736 Å, b = 7.339 Å, c = 15.061 Å and β = 105.29° (Nyman et al., Chemistry of Materials 13, 4603, 2001; COD 4002326). The relaxed volume is 0.8% larger. In the measured cell, the relaxed fractional coordinates put every atom within 0.13 Å of its measured place.", "Measured: volume 14.15 Å³/atom (diffraction)."], "notes_on_the_results": {"notes": ["Through its 6 O, Ti shares corners with 6 Si. Through its 4 O, each Si shares corners with 1 Ti and 3 Si (Si–O–Si 123 to 163°). That count leaves out Rb.", "The relaxed crystal is itself among the listed phases, one from the Materials Project, and the Materials Project or the COD lists a sample in its space group.", "No moments survive from a start with parallel spins.", "The band gap is direct, at the zone-boundary point k = (1, 0, 0). Here k is in the reciprocal axes of the conventional cell."]}, "run_times": {"relaxation_and_ground_state": ["The learned potential PET-MAD, first guess at the structure, which DFT may not use (48 atoms): 43 s on 4 vCPUs (AMD EPYC).", "r²SCAN single point, 2 runs (48 atoms): 22 s (15 k-points, spin-polarised) and 34 s (64 k-points) on 16 vCPUs (AMD EPYC).", "r²SCAN relaxation (48 atoms, 15 k-points, 5 steps): 22 s on 16 vCPUs (AMD EPYC).", "r²SCAN single point with band energies, 2 runs (48 atoms, 15 k-points): 24 s (bands at 14 k-points) and 43 s (bands at 52 k-points) on 16 vCPUs (AMD EPYC).", "Together these used 42 vCPU-minutes."]}}